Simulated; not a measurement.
{"material": "HfO2 with Y on 12.5% of the cation sites and compensating vacancies on 3.12% of the O sites, with the dopants filling adjacent cation planes in turn, normal to the polar phase's c axis, stress-free", "series": ["HfO2 with 4 Y on cation sites and 2 anion vacancies, in a cell of 32 formula units, stress-free: the dopants' arrangement changes", "HfO2 with 4 X on cation sites and 2 anion vacancies, in a cell of 32 formula units, with the dopants filling adjacent cation planes in turn, normal to the polar phase's c axis, stress-free: the element X changes", "HfO2 with 2n Y on cation sites and n anion vacancies, in a cell of 32 formula units, with the dopants filling adjacent cation planes in turn, normal to the polar phase's c axis, stress-free: the number n changes"], "method": "Plane-wave PAW DFT in our DFT code, with static nuclei, in a neutral periodic cell of 32 formula units, Hf28Y4O62. Structures were searched with the learned potential PET-MAD, which also proposed the steps, and relaxed on r²SCAN+rVV10's forces at the k-point (¼, ¼, ¼). Values in r²SCAN, PBEsol and LDA are each relaxed again in that functional, on its own lattice, and HSE06's are single points on the r²SCAN+rVV10 structures. Energies, gaps and charges are taken on four k-points that include Γ, after a search for lower electronic states, which also tries spin in the main method, and in the others if the gap is narrow. A gap is between the last filled and the first empty level there, a defect's included. The smooth cutoff is centred at 570 eV, or 510 eV in HSE06. The cell's edges are free and its angles held, but for the monoclinic phase's own. The polar phase's long axis is a, its polar and spacer layers alternate along b, and its polar axis is c. Space groups are those of the pure oxides. Each phase was tested for a plateau by relaxing its atoms further, towards 0.001 eV/Å, and then its cell if they moved, and any fall of over 0.5 meV per formula unit was kept. Coordinations are Hoppe's effective ones, with their weighted bond lengths. PET-MAD tried each compensating vacancy or guest anion on each site in turn, separately in each stress-free phase. With several such vacancies that reaches only a few of their arrangements, so a phase's lowest one may lie several to tens of meV per formula unit under the one that is given. The search for the tetragonal phase leans against forms in which Hf and Zr lose their eighth bond, and of two searches for a sevenfold phase, one that keeps it whole is preferred to one that half collapses. Two cells' levels are lined up by the mean electrostatic potential at their O atoms. There is no vibrational, surface or interface energy.", "known_errors": ["The checks against measurements give mean differences, for r²SCAN+rVV10 unless another method is named. Our marks were set beforehand. A value's is in brackets, and changes between compositions or stresses have to be within 50% of their size, with 80% going the right way.", "The polar phase's lattice constants, against measured ones of HfO2 with Ce, Y or Zr and of ZrO2: 0.6% off on 16 values (mark 1%). This met our marks.", "The HSE06 gap, against a film of Hf0.5Zr0.5O2: 6% too high on 1 value (mark 10%). This met our marks.", "The tetragonal phase's energy over the monoclinic's at 0 K, against the heats of that change in hot HfO2 and ZrO2: 28% too high on 2 values (mark 30%); the change is 98% off. This missed our marks.", "Whether the dopants with which one lab found a high remanent polarisation (Y, La, Sr, Ba, Nd, Sm and Er) favour polar over monoclinic HfO2, at 6.25%, more than those with a low one (Al, Ga, In, Mg, Co and Ni): 42 of 42 pairs go the right way. This met our marks. The order within either group wasn't tested.", "Which way HfO2's phases move with more Y, Sr, Ba, Mg or Ce, against experiment: 5 of 6 go the right way. This met our marks. The wrong one is Mg's.", "Other dopants weren't checked, nor the effects of vacancies or strain.", "VASP's r²SCAN+rVV10 differs by 6% on 23 energies (of 36 meV per formula unit on average).", "In undoped crystals, on 33 energies (of 47 meV per formula unit on average), the differences from the RPA are 6% for r²SCAN+rVV10, 33% for r²SCAN, 13% for PBEsol, 35% for LDA and 50% for HSE06.", "A doped cell's stress-free phases are searched twice, the second time harder. So a lower form may remain.", "Another quasi-random arrangement of the dopants changed 84 energies between phases by 24% on average, and 28 meV per formula unit at most."], "doubts": ["Some of these results are doubtful; see the notes after them."], "energy_over_the_polar_phase_meV_per_formula_unit": {"monoclinic (P2₁/c)": {"r²SCAN+rVV10": -22.6, "r²SCAN": -36.9, "PBEsol": -34.3, "LDA": -23.4, "HSE06": -44.9, "methods_agree_on_the_sign": "yes"}, "antipolar orthorhombic (Pbca)": {"r²SCAN+rVV10": -24.8, "r²SCAN": -21.4, "PBEsol": -19.3, "LDA": -21.5, "HSE06": -16.9, "methods_agree_on_the_sign": "yes"}, "tetragonal (P4₂/nmc)": {"r²SCAN+rVV10": -28.4, "r²SCAN": -25.1, "PBEsol": -26.9, "LDA": -36.1, "HSE06": -28.4, "methods_agree_on_the_sign": "yes"}}, "lowest_of_these": {"r²SCAN+rVV10": "tetragonal", "r²SCAN": "monoclinic", "PBEsol": "monoclinic", "LDA": "tetragonal", "HSE06": "monoclinic"}, "changes": {"from": "HfO2 with Y on 12.5% of the cation sites and compensating vacancies on 3.12% of the O sites, stress-free", "the polar phase's own energy, in meV per formula unit": {"r²SCAN+rVV10": 6.6, "r²SCAN": 7.9, "PBEsol": 6.8, "LDA": 6.0, "HSE06": 7.7, "methods_agree_on_the_sign": "yes"}, "the monoclinic (P2₁/c) phase's energy over the polar phase's, in meV per formula unit": {"r²SCAN+rVV10": -2.9, "r²SCAN": -1.7, "PBEsol": -0.6, "LDA": -2.2, "HSE06": -1.3, "methods_agree_on_the_sign": "too close to tell"}, "the antipolar orthorhombic (Pbca) phase's energy over the polar phase's, in meV per formula unit": {"r²SCAN+rVV10": -19.8, "r²SCAN": -18.3, "PBEsol": -16.3, "LDA": -18.5, "HSE06": -15.4, "methods_agree_on_the_sign": "yes"}, "the tetragonal (P4₂/nmc) phase's energy over the polar phase's, in meV per formula unit": {"r²SCAN+rVV10": -18.5, "r²SCAN": -21.4, "PBEsol": -17.6, "LDA": -14.4, "HSE06": -20.9, "methods_agree_on_the_sign": "yes", "note": "In the other case the tetragonal cell has lost many of its eighth bonds."}, "the polar phase's gap, in eV": {"r²SCAN+rVV10": -0.38, "r²SCAN": -0.36, "PBEsol": -0.34, "LDA": -0.37, "HSE06": -0.41, "methods_agree_on_the_sign": "yes"}, "the polar phase's last filled and first empty levels, in eV": {"HSE06": [0.05, -0.37]}}, "phases": {"polar orthorhombic (Pca2₁)": {"search": "PET-MAD relaxed 219 starts, of which 187 kept this phase, and r²SCAN+rVV10 refined 18.", "r²SCAN+rVV10": {"a_b_c_A": [5.233, 5.067, 5.097], "volume_per_cation_site_A3": 33.78, "by_element": {"Y": {"coordination": 6.3, "bond_A": 2.26, "bader_charge_e": 2.24}, "Hf": {"coordination": 6.6, "bond_A": 2.129, "bader_charge_e": 2.72}, "O": {"coordination": 3.4, "bond_A": 2.14, "bader_charge_e": -1.38}}, "mean_anion_shifts_from_fluorite_A": {"tetragonal_along_a": 0.31, "polar_along_c": 0.245, "antipolar_along_c": 0.246}, "rms_shift_from_the_pure_phase_A": 0.16}, "r²SCAN": {"a_b_c_A": [5.249, 5.078, 5.111]}, "PBEsol": {"a_b_c_A": [5.229, 5.064, 5.093]}, "LDA": {"a_b_c_A": [5.181, 5.024, 5.049]}, "gap_eV": {"r²SCAN+rVV10": 3.89, "r²SCAN": 3.97, "PBEsol": 3.49, "LDA": 3.45, "HSE06": 5.0}, "lowest_sites_found": [{"what": "anion vacancy", "bonded_sites": ["Hf", "Y", "Y"], "nearest_dopant_A": 2.0, "nearest_vacancy_A": 3.0}, {"what": "anion vacancy", "bonded_sites": ["Hf", "Hf", "Y"], "nearest_dopant_A": 2.2, "nearest_vacancy_A": 3.0}]}, "monoclinic (P2₁/c)": {"search": "PET-MAD relaxed 171 starts, of which 171 kept this phase, and r²SCAN+rVV10 refined 18.", "r²SCAN+rVV10": {"a_b_c_A": [5.283, 5.127, 5.19], "angles_deg": [90.0, 90.0, 98.2], "volume_per_cation_site_A3": 34.79, "by_element": {"Y": {"coordination": 6.4, "bond_A": 2.261, "bader_charge_e": 2.23}, "Hf": {"coordination": 6.5, "bond_A": 2.123, "bader_charge_e": 2.72}, "O": {"coordination": 3.4, "bond_A": 2.136, "bader_charge_e": -1.37}}}, "r²SCAN": {"a_b_c_A": [5.305, 5.144, 5.198], "angles_deg": [90.0, 90.0, 98.4]}, "PBEsol": {"a_b_c_A": [5.283, 5.128, 5.189], "angles_deg": [90.0, 90.0, 98.6]}, "LDA": {"a_b_c_A": [5.23, 5.083, 5.15], "angles_deg": [90.0, 90.0, 98.5]}, "gap_eV": {"r²SCAN+rVV10": 4.3, "r²SCAN": 4.31, "PBEsol": 3.79, "LDA": 3.78, "HSE06": 5.42}, "last_filled_and_first_empty_levels'_shifts_from_the_polar_phase_eV": {"HSE06": [-0.05, 0.37]}, "lowest_sites_found": [{"what": "anion vacancy", "bonded_sites": ["Hf", "Hf", "Y"], "nearest_dopant_A": 2.0, "nearest_vacancy_A": 5.5}, {"what": "anion vacancy", "bonded_sites": ["Hf", "Hf", "Y"], "nearest_dopant_A": 2.1, "nearest_vacancy_A": 5.5}]}, "antipolar orthorhombic (Pbca)": {"search": "PET-MAD relaxed 171 starts, of which 168 kept this phase, and r²SCAN+rVV10 refined 10.", "r²SCAN+rVV10": {"a_b_c_A": [5.22, 5.042, 5.1], "volume_per_cation_site_A3": 33.56, "by_element": {"Y": {"coordination": 6.7, "bond_A": 2.299, "bader_charge_e": 2.25}, "Hf": {"coordination": 6.6, "bond_A": 2.127, "bader_charge_e": 2.72}, "O": {"coordination": 3.4, "bond_A": 2.139, "bader_charge_e": -1.37}}}, "r²SCAN": {"a_b_c_A": [5.231, 5.056, 5.114]}, "PBEsol": {"a_b_c_A": [5.216, 5.04, 5.096]}, "LDA": {"a_b_c_A": [5.172, 4.999, 5.052]}, "gap_eV": {"r²SCAN+rVV10": 4.51, "r²SCAN": 4.54, "PBEsol": 3.96, "LDA": 3.91, "HSE06": 5.65}, "last_filled_and_first_empty_levels'_shifts_from_the_polar_phase_eV": {"HSE06": [0.02, 0.68]}, "lowest_sites_found": [{"what": "anion vacancy", "bonded_sites": ["Hf", "Hf", "Y", "Y"], "nearest_dopant_A": 2.2, "nearest_vacancy_A": 3.4}, {"what": "anion vacancy", "bonded_sites": ["Hf", "Hf", "Y"], "nearest_dopant_A": 2.0, "nearest_vacancy_A": 3.4}]}, "tetragonal (P4₂/nmc)": {"search": "PET-MAD relaxed 179 starts, of which 174 kept this phase, and r²SCAN+rVV10 refined 13.", "r²SCAN+rVV10": {"a_b_c_A": [5.138, 5.102, 5.113], "volume_per_cation_site_A3": 33.5, "by_element": {"Y": {"coordination": 7.2, "bond_A": 2.312, "bader_charge_e": 2.26}, "Hf": {"coordination": 6.6, "bond_A": 2.133, "bader_charge_e": 2.73}, "O": {"coordination": 3.4, "bond_A": 2.15, "bader_charge_e": -1.38}}, "rms_shift_from_the_pure_phase_A": 0.33, "share_of_Hf_and_Zr_with_eight_bonds_of_those_that_vacancies_allow": 0.38}, "r²SCAN": {"a_b_c_A": [5.156, 5.115, 5.124]}, "PBEsol": {"a_b_c_A": [5.133, 5.1, 5.109]}, "LDA": {"a_b_c_A": [5.066, 5.053, 5.069]}, "gap_eV": {"r²SCAN+rVV10": 4.79, "r²SCAN": 4.81, "PBEsol": 4.24, "LDA": 4.32, "HSE06": 5.96}, "last_filled_and_first_empty_levels'_shifts_from_the_polar_phase_eV": {"HSE06": [-0.1, 0.87]}, "lowest_sites_found": [{"what": "anion vacancy", "bonded_sites": ["Hf", "Hf", "Hf", "Y"], "nearest_dopant_A": 2.1, "nearest_vacancy_A": 5.7}, {"what": "anion vacancy", "bonded_sites": ["Hf", "Hf", "Hf", "Y"], "nearest_dopant_A": 2.4, "nearest_vacancy_A": 5.7}]}, "non-polar orthorhombic (Pbcn)": {"search": "PET-MAD relaxed 347 starts, of which 118 kept this phase, and r²SCAN+rVV10 refined 18.", "not_found": "In r²SCAN+rVV10 it relaxed to a structure nearer to the polar phase. It ended 0.14 Å rms from the pure polar phase, with 0 atoms over 0.7 Å from its sites, and 10% of the way to the monoclinic phase. That end lies at +16.5 meV per formula unit from the polar phase."}}, "r²SCAN+rVV10_structure_of_the_polar_phase": {"cell_A": [[10.466, 0.0, 0.0], [0.0, 10.134, 0.0], [0.0, 0.0, 10.193]], "fractional_positions": {"Y": "0.0099 0.0078 0.0054; 0.4921 0.5038 0.0138; 0.7542 0.2421 0.9975; 0.7569 0.7362 0.9988", "Hf": "0.0197 0.0057 0.5033; 0.0057 0.2369 0.2603; 0.9849 0.2397 0.7532; 0.0143 0.5092 0.9950; 0.0189 0.5092 0.4976; 0.9840 0.7427 0.2501; 0.9835 0.7432 0.7532; 0.2392 0.0069 0.2522; 0.2338 0.0063 0.7491; 0.2703 0.2368 0.9934; 0.2706 0.2403 0.4994; 0.2308 0.5117 0.2473; 0.2332 0.5075 0.7491; 0.2612 0.7437 0.9967; 0.2693 0.7422 0.5044; 0.5161 0.0039 0.9966; 0.5192 0.0072 0.4994; 0.4915 0.2364 0.2447; 0.4840 0.2383 0.7421; 0.5132 0.5062 0.5028; 0.4790 0.7455 0.2506; 0.4866 0.7375 0.7543; 0.7374 0.0098 0.2511; 0.7340 0.0095 0.7488; 0.7694 0.2403 0.4989; 0.7270 0.5250 0.2614; 0.7414 0.5188 0.7297; 0.7687 0.7497 0.5000", "O": "0.1463 0.1498 0.1333; 0.1241 0.1408 0.3817; 0.1366 0.1437 0.6252; 0.1245 0.1528 0.8729; 0.0672 0.4058 0.1738; 0.1785 0.4004 0.4180; 0.0671 0.4067 0.6713; 0.1848 0.4093 0.9283; 0.1244 0.6477 0.1231; 0.1179 0.6422 0.3738; 0.1369 0.6399 0.6220; 0.1149 0.6408 0.8717; 0.0727 0.9116 0.1988; 0.1910 0.9110 0.4365; 0.0684 0.9080 0.6790; 0.1880 0.9080 0.9232; 0.3866 0.1102 0.1228; 0.3751 0.1085 0.3708; 0.3842 0.1042 0.6202; 0.3688 0.0956 0.8719; 0.3453 0.3597 0.1651; 0.4357 0.3418 0.4210; 0.3200 0.3436 0.6697; 0.4362 0.3273 0.9154; 0.3661 0.6175 0.1336; 0.3648 0.6029 0.3793; 0.3878 0.6049 0.6283; 0.3563 0.6110 0.8720; 0.3205 0.8490 0.1730; 0.4346 0.8412 0.4283; 0.3207 0.8376 0.6814; 0.4402 0.8287 0.9338; 0.6286 0.1260 0.1251; 0.6238 0.1480 0.3733; 0.6361 0.1418 0.6199; 0.6119 0.1452 0.8671; 0.6334 0.3770 0.1535; 0.6811 0.4112 0.4282; 0.5735 0.4057 0.6778; 0.6173 0.6378 0.1399; 0.6149 0.6461 0.3797; 0.6352 0.6482 0.6208; 0.6173 0.6089 0.8678; 0.5733 0.9012 0.1772; 0.6856 0.9131 0.4265; 0.5662 0.9061 0.6735; 0.6771 0.9154 0.9173; 0.8786 0.1434 0.1401; 0.8747 0.1042 0.3794; 0.8879 0.1105 0.6227; 0.8657 0.1059 0.8675; 0.9233 0.3515 0.4081; 0.8182 0.3424 0.6749; 0.9256 0.3472 0.9259; 0.8751 0.5855 0.1301; 0.8664 0.6141 0.3761; 0.8854 0.6089 0.6181; 0.8682 0.5910 0.8656; 0.8287 0.8498 0.1810; 0.9383 0.8393 0.4330; 0.8176 0.8419 0.6763; 0.9349 0.8285 0.9220"}}, "notes_on_the_results": {"doubts": ["Of two searches for the stress-free polar phase, before any neutral vacancy was added, the less distorted cell was kept, which lay 11% of the way to another phase or variant. The other, at 40%, was 10 meV per formula unit lower in r²SCAN+rVV10.", "The cell that is listed as tetragonal is so only on average. It has distorted with the cell's own period, and only 38% of the Hf and Zr that could have eight bonds keep them. An undistorted tetragonal phase would lie higher."]}, "run_times": ["one phase's search with PET-MAD, and its r²SCAN+rVV10 relaxations in our DFT code, 10 runs (94 atoms): 1,195 to 10,837 s each on 4 vCPUs (AMD EPYC).", "tighter r²SCAN+rVV10 relaxations of the phases in our DFT code, 4 runs (94 atoms): 72 to 107 s each on 8 vCPUs (AMD EPYC 9755).", "r²SCAN+rVV10 single points in our DFT code, with a search for lower electronic states and Bader charges (94 atoms): 817 s on 16 vCPUs (AMD EPYC).", "the phases, bands and saddle relaxed again in r²SCAN, in our DFT code, with steps from PET-MAD (94 atoms): 2,917 s on 8 vCPUs (AMD EPYC 9755).", "tighter r²SCAN relaxations of the phases in our DFT code (94 atoms): 318 s on 8 vCPUs (AMD EPYC 9755).", "r²SCAN single points in our DFT code, with a search for lower electronic states (94 atoms): 807 s on 8 vCPUs (AMD EPYC 9755).", "the phases, bands and saddle relaxed again in PBEsol, in our DFT code, with steps from PET-MAD (94 atoms): 1,728 s on 8 vCPUs (AMD EPYC 9755).", "tighter PBEsol relaxations of the phases in our DFT code (94 atoms): 174 s on 8 vCPUs (AMD EPYC 9755).", "PBEsol single points in our DFT code, with a search for lower electronic states (94 atoms): 199 s on 8 vCPUs (AMD EPYC 9755).", "the phases, bands and saddle relaxed again in LDA, in our DFT code, with steps from PET-MAD (94 atoms): 2,110 s on 8 vCPUs (AMD EPYC 9755).", "tighter LDA relaxations of the phases in our DFT code (94 atoms): 191 s on 8 vCPUs (AMD EPYC 9755).", "LDA single points in our DFT code, with a search for lower electronic states (94 atoms): 204 s on 8 vCPUs (AMD EPYC 9755).", "HSE06 single points in our DFT code, with a search for lower electronic states (94 atoms): 71 s on one H100."]}